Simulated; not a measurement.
{"formula": "IrAsS", "space_group": "Pca2_1", "property": "Seebeck coefficient against doping and temperature", "of": {"carriers": "holes"}, "method": {"name": "Boltzmann equation at a constant relaxation time, on HSE06's bands with spin–orbit coupling, as our own script fitted them to its levels and r²SCAN's", "program": "The DFT code and BoltzTraP2 26.3.1", "known_error": "In our only tests with gaps over 1 eV in r²SCAN, on three oxides and TiCoSb, whose gaps reach 2.2 eV, it fell short of all 14 measured coefficients, typically by a third."}, "notes": ["BoltzTraP2 interpolated the bands from 461 k-points that symmetry leaves distinct, and misses further points near the edges by about 2 meV.", "Each mass is that of one parabolic band with as many holes and the same conductivity or Seebeck coefficient.", "The values without an axis are for grains of all orientations side by side.", "While one sign of carrier conducts, the coefficient depends on how the relaxation time changes with energy, and not on its length. The second set of values has scattering in proportion to the density of states, which in doped crystals missed measurements by more, nearly always falling short, and sometimes had the wrong sign.", "Doping only moves the Fermi level in the static crystal's bands, which is crude at 10²¹ per cm³. Phonon drag and polarons are left out, and whether the crystal can be so doped or so heated isn't calculated.", "The remaining notes are on the crystal's structure and ground state.", "The gap in r²SCAN is typically 20 to 30% too narrow, by our tests."], "caution": "Some of these results are doubtful; see the notes after them.", "structure": {"cell": {"a": 5.811, "b": 5.815, "c": 5.807}, "sites": [["Ir", "4a", 0.0015, 0.2459, 0], ["As", "4a", 0.1167, 0.6336, 0.1162], ["S", "4a", 0.1129, 0.1355, 0.3871]], "relaxed_in": "r²SCAN", "starting_structure": "a calculated one from the Open Quantum Materials Database"}, "values": {"net_doping_per_cm3": [1e+18, 1e+19, 1e+20, 1e+21], "seebeck_coefficient_microvolt_per_K": {"300 K": [636, 438, 247, 91], "600 K": [730, 531, 335, 152], "900 K": [779, 580, 383, 192]}, "seebeck_coefficient_with_scattering_by_density_of_states_microvolt_per_K": {"300 K": [561, 364, 182, 50], "600 K": [666, 468, 273, 99], "900 K": [720, 522, 325, 138]}, "seebeck_coefficient_by_axis_microvolt_per_K": {"a": {"300 K": [632, 435, 244, 92], "600 K": [730, 532, 336, 154], "900 K": [781, 583, 385, 195]}, "b": {"300 K": [643, 445, 255, 95], "600 K": [736, 538, 341, 156], "900 K": [784, 585, 388, 195]}, "c": {"300 K": [634, 436, 244, 87], "600 K": [724, 526, 329, 146], "900 K": [773, 575, 377, 186]}}, "conductivity_over_relaxation_time_1e18_per_ohm_m_s": {"300 K": [0.035, 0.35, 3.4, 29], "600 K": [0.028, 0.28, 2.8, 25], "900 K": [0.023, 0.23, 2.3, 21]}, "conductivity_over_relaxation_time_by_axis_1e18_per_ohm_m_s": {"a": {"300 K": [0.033, 0.33, 3.2, 27], "600 K": [0.027, 0.27, 2.7, 24], "900 K": [0.022, 0.22, 2.2, 20]}, "b": {"300 K": [0.03, 0.3, 2.9, 27], "600 K": [0.026, 0.26, 2.6, 24], "900 K": [0.022, 0.22, 2.2, 20]}, "c": {"300 K": [0.041, 0.41, 4.0, 32], "600 K": [0.032, 0.32, 3.2, 28], "900 K": [0.026, 0.26, 2.5, 23]}}, "fermi_level_below_the_valence_band_top_eV": {"300 K": [-0.12, -0.06, 0.0, 0.1], "600 K": [-0.31, -0.19, -0.07, 0.08], "900 K": [-0.53, -0.35, -0.17, 0.03]}, "conductivity_mass_in_electron_masses": {"300 K": [0.81, 0.81, 0.83, 0.99], "600 K": [0.99, 0.99, 1.0, 1.1], "900 K": [1.2, 1.2, 1.2, 1.3]}, "seebeck_mass_in_electron_masses": {"300 K": [3.0, 3.0, 3.1, 3.2], "600 K": [3.1, 3.1, 3.1, 3.1], "900 K": [3.0, 3.0, 3.0, 3.0]}, "highest_power_factor_over_relaxation_time_1e10_W_per_m_K2_s": {"300 K": 26, "600 K": 58, "900 K": 78}, "doping_at_that_power_factor_per_cm3": {"300 K": 4e+20, "600 K": 9e+20, "900 K": 1e+21}, "seebeck_coefficient_at_that_power_factor_microvolt_per_K": {"300 K": 143, "600 K": 163, "900 K": 192}, "gap_of_these_bands_eV": 2.21}, "ground_state": {"method": "r²SCAN", "program": "dft", "energy_above_hull_meV_per_atom": 0, "magnetic_order": "none"}, "notes_on_the_results": {"notes": ["The bands are r²SCAN's, corrected by a fit to HSE06's own levels at 38 k-points. Near the edges the fit misses a point that is left out of it by about 8 meV, on average.", "The bands have a gap of 2.21 eV, against a gap of 1.61 eV in r²SCAN with spin–orbit coupling.", "Within 0.3 eV of their top, the valence bands have maxima at a point near k = (0.4, 0.42, 0) (4 valleys, in one spin–orbit branch), at a point near k = (0, 0.42, 0.38) (4 valleys, in one spin–orbit branch), at a point near k = (0.39, 0, 0.43) (4 valleys, in one spin–orbit branch), at a point near k = (0, 0.4, 0.39) (4 valleys, in one spin–orbit branch, 0.02 eV lower) and further off at other points. Here k is in the reciprocal axes of the conventional cell. Valleys with a barrier of under 15 meV between them count as one. Where the coupling parts the spins, a valley that is named for a point may lie beside it.", "The highest power factor is sought among the dopings of 10¹⁷ to 10²¹ per cm³ that give the coefficient the carriers' own sign, and leave the Fermi level within 0.5 eV of the gap. At 900 K it is still rising at one of those limits."]}, "run_times": {"this_property": ["r²SCAN+SOC single point with band energies, 11 runs (12 atoms, 54 k-points): from 8 s (bands at 4 k-points) to 54 s (bands at 68 k-points) on 16 vCPUs, summing to 5.2 min.", "Gaussian-process model of a hybrid's correction to the bands, 3 runs: 4 to 5 s each on 4 vCPUs (AMD EPYC), summing to 13 s.", "HSE06+SOC single point with band energies, 3 runs (12 atoms, 3×3×3 k-mesh, light settings): from 2.1 min (bands at 9 k-points) to 3.0 min (bands at 12 k-points) on 16 vCPUs (AMD EPYC), summing to 7.5 min.", "BoltzTraP2, band interpolation and Boltzmann transport (12 atoms, 20 bands, 461 irreducible k-points): 28 s on 4 vCPUs (AMD EPYC).", "BoltzTraP2, band interpolation and search for valleys (12 atoms, 20 bands, 461 irreducible k-points): 22 s on 4 vCPUs (AMD EPYC).", "Together these used 3.5 vCPU-hours."]}}